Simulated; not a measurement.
{"formula": "CaBiCoO5", "space_group": "P2_1/c", "property": "infrared spectrum", "method": {"name": "r²SCAN+U (U = 2.3 eV on Co), from the harmonic vibrations at Γ and the Born charges, with those charges from Berry phases, and with the electronic permittivity in HSE06", "program": "dft", "known_error": "In our tests of r²SCAN on 200 measured infrared and Raman lines of 41 crystals, half of the frequencies were within 1.6% and nine in ten within 7%, soft ones worst, but no intensity was compared with a measurement; none of those tests was on a magnet."}, "notes": ["In our tests HSE06's electronic permittivity was 5% below the measured one in MnO, and 7 to 25% below PBEsol+U's in four oxides.", "By symmetry, the optical modes are 24Ag + 24Bg, seen in Raman spectra alone; and 23Au + 22Bu, seen in infrared spectra alone.", "Only a few kinds of bond are examined in naming a mode's motion, so it may also stretch others.", "The lines are at their harmonic, transverse frequencies. Stability away from Γ wasn't calculated. Intensities are areas, averaged over directions and for a mole of the formula as it's written. A relative one has the largest as 100, and is null where symmetry forbids the line. Brackets give the direction of the field that is absorbed. Only the main shares of the kinetic energy are given.", "The values leave out spin–orbit coupling.", "The remaining notes are on the crystal's structure and ground state.", "In our tests on oxides, the gap in r²SCAN with a U missed measured ones by 0.5 eV on average, and was about as often too wide as too narrow.", "r²SCAN+U can choose the wrong magnetic order, or give one to a crystal that really has none."], "structure": {"cell": {"a": 5.816, "b": 10.404, "c": 8.397, "beta": 106.98}, "sites": [["Ca", "4e", 0.0304, 0.0987, 0.1808], ["Bi", "4e", 0.4901, 0.1017, 0.8465], ["Co", "4e", 0.3847, 0.6176, 0.0561], ["O", "4e", 0.2197, 0.7219, 0.5252], ["O", "4e", 0.2412, 0.5249, 0.1897], ["O", "4e", 0.2826, 0.044, 0.0129], ["O", "4e", 0.3434, 0.556, 0.845], ["O", "4e", 0.3393, 0.2173, 0.3257]], "relaxed_in": "r²SCAN+U (U = 2.3 eV on Co)", "starting_structure": "a calculated one from the Materials Project"}, "values": {"infrared_active_lines": 45, "strongest_line_cm-1": 429, "its_intensity_km_per_mol": 982, "total_intensity_km_per_mol": 5523, "highest_polar_longitudinal_frequency_cm-1": 702, "lines": [{"frequency_cm-1": 38, "symmetry": "Au (∥ b)", "relative_intensity": 0, "raman_active": false, "kinetic_energy": "Bi 58%, O 18%, Ca 16%"}, {"frequency_cm-1": 63, "symmetry": "Au (∥ b)", "relative_intensity": 1, "raman_active": false, "kinetic_energy": "Bi 67%, O 24%"}, {"frequency_cm-1": 68, "symmetry": "Bg", "relative_intensity": null, "raman_active": true, "kinetic_energy": "Bi 50%, O 33%"}, {"frequency_cm-1": 77, "symmetry": "Ag", "relative_intensity": null, "raman_active": true, "kinetic_energy": "Bi 36%, Co 36%, O 20%"}, {"frequency_cm-1": 87, "symmetry": "Bg", "relative_intensity": null, "raman_active": true, "kinetic_energy": "Co 47%, O 33%, Bi 16%", "motion": "shifts CoO₄ groups"}, {"frequency_cm-1": 92, "symmetry": "Ag", "relative_intensity": null, "raman_active": true, "kinetic_energy": "Bi 70%"}, {"frequency_cm-1": 95, "symmetry": "Bu (⊥ b)", "relative_intensity": 3, "raman_active": false, "kinetic_energy": "Bi 44%, Co 33%"}, {"frequency_cm-1": 100, "symmetry": "Au (∥ b)", "relative_intensity": 2, "raman_active": false, "kinetic_energy": "Co 68%, O 25%", "motion": "shifts CoO₄ groups"}, {"frequency_cm-1": 105, "symmetry": "Ag", "relative_intensity": null, "raman_active": true, "kinetic_energy": "Bi 47%, Co 32%"}, {"frequency_cm-1": 108, "symmetry": "Bu (⊥ b)", "relative_intensity": 3, "raman_active": false, "kinetic_energy": "Bi 45%, Co 33%, O 16%"}, {"frequency_cm-1": 108, "symmetry": "Bg", "relative_intensity": null, "raman_active": true, "kinetic_energy": "Bi 55%, O 20%"}, {"frequency_cm-1": 118, "symmetry": "Au (∥ b)", "relative_intensity": 1, "raman_active": false, "kinetic_energy": "O 51%, Bi 25%, Ca 19%"}, {"frequency_cm-1": 131, "symmetry": "Bg", "relative_intensity": null, "raman_active": true, "kinetic_energy": "O 45%, Bi 24%, Co 18%"}, {"frequency_cm-1": 131, "symmetry": "Ag", "relative_intensity": null, "raman_active": true, "kinetic_energy": "Bi 36%, O 30%, Ca 21%"}, {"frequency_cm-1": 132, "symmetry": "Bu (⊥ b)", "relative_intensity": 1, "raman_active": false, "kinetic_energy": "O 48%, Ca 40%"}, {"frequency_cm-1": 144, "symmetry": "Au (∥ b)", "relative_intensity": 4, "raman_active": false, "kinetic_energy": "O 65%, Ca 19%"}, {"frequency_cm-1": 144, "symmetry": "Ag", "relative_intensity": null, "raman_active": true, "kinetic_energy": "O 53%, Ca 25%, Bi 16%"}, {"frequency_cm-1": 156, "symmetry": "Bu (⊥ b)", "relative_intensity": 5, "raman_active": false, "kinetic_energy": "O 72%, Ca 19%"}, {"frequency_cm-1": 156, "symmetry": "Bg", "relative_intensity": null, "raman_active": true, "kinetic_energy": "O 45%, Co 19%, Ca 19%"}, {"frequency_cm-1": 164, "symmetry": "Ag", "relative_intensity": null, "raman_active": true, "kinetic_energy": "O 42%, Co 22%, Ca 18%"}, {"frequency_cm-1": 167, "symmetry": "Bg", "relative_intensity": null, "raman_active": true, "kinetic_energy": "Bi 73%, O 18%"}, {"frequency_cm-1": 168, "symmetry": "Bu (⊥ b)", "relative_intensity": 5, "raman_active": false, "kinetic_energy": "Ca 44%, Bi 31%, O 19%"}, {"frequency_cm-1": 170, "symmetry": "Au (∥ b)", "relative_intensity": 6, "raman_active": false, "kinetic_energy": "O 67%, Ca 17%"}, {"frequency_cm-1": 177, "symmetry": "Ag", "relative_intensity": null, "raman_active": true, "kinetic_energy": "Ca 44%, O 38%"}, {"frequency_cm-1": 184, "symmetry": "Bg", "relative_intensity": null, "raman_active": true, "kinetic_energy": "O 52%, Co 24%, Ca 23%"}, {"frequency_cm-1": 188, "symmetry": "Bu (⊥ b)", "relative_intensity": 1, "raman_active": false, "kinetic_energy": "O 68%, Ca 23%", "motion": "bends CoO₄ groups"}, {"frequency_cm-1": 190, "symmetry": "Au (∥ b)", "relative_intensity": 0, "raman_active": false, "kinetic_energy": "Ca 56%, O 20%, Co 15%"}, {"frequency_cm-1": 201, "symmetry": "Bg", "relative_intensity": null, "raman_active": true, "kinetic_energy": "Ca 74%"}, {"frequency_cm-1": 207, "symmetry": "Au (∥ b)", "relative_intensity": 0, "raman_active": false, "kinetic_energy": "O 50%, Co 35%"}, {"frequency_cm-1": 213, "symmetry": "Ag", "relative_intensity": null, "raman_active": true, "kinetic_energy": "O 45%, Ca 34%, Co 16%"}, {"frequency_cm-1": 214, "symmetry": "Bg", "relative_intensity": null, "raman_active": true, "kinetic_energy": "O 43%, Co 24%, Bi 20%"}, {"frequency_cm-1": 217, "symmetry": "Bu (⊥ b)", "relative_intensity": 9, "raman_active": false, "kinetic_energy": "O 46%, Co 30%, Bi 18%"}, {"frequency_cm-1": 218, "symmetry": "Ag", "relative_intensity": null, "raman_active": true, "kinetic_energy": "O 61%, Ca 19%"}, {"frequency_cm-1": 225, "symmetry": "Bu (⊥ b)", "relative_intensity": 2, "raman_active": false, "kinetic_energy": "O 83%"}, {"frequency_cm-1": 227, "symmetry": "Au (∥ b)", "relative_intensity": 3, "raman_active": false, "kinetic_energy": "O 53%, Ca 39%"}, {"frequency_cm-1": 246, "symmetry": "Ag", "relative_intensity": null, "raman_active": true, "kinetic_energy": "O 45%, Ca 26%"}, {"frequency_cm-1": 247, "symmetry": "Au (∥ b)", "relative_intensity": 1, "raman_active": false, "kinetic_energy": "Ca 49%, O 22%, Co 19%"}, {"frequency_cm-1": 248, "symmetry": "Bu (⊥ b)", "relative_intensity": 9, "raman_active": false, "kinetic_energy": "O 46%, Co 32%, Ca 15%", "motion": "bends CoO₄ groups"}, {"frequency_cm-1": 262, "symmetry": "Bg", "relative_intensity": null, "raman_active": true, "kinetic_energy": "Ca 51%, O 33%"}, {"frequency_cm-1": 267, "symmetry": "Bu (⊥ b)", "relative_intensity": 51, "raman_active": false, "kinetic_energy": "O 43%, Ca 29%, Co 24%"}, {"frequency_cm-1": 270, "symmetry": "Ag", "relative_intensity": null, "raman_active": true, "kinetic_energy": "O 67%, Ca 18%"}, {"frequency_cm-1": 277, "symmetry": "Bg", "relative_intensity": null, "raman_active": true, "kinetic_energy": "Ca 46%, O 40%"}, {"frequency_cm-1": 282, "symmetry": "Ag", "relative_intensity": null, "raman_active": true, "kinetic_energy": "O 86%"}, {"frequency_cm-1": 286, "symmetry": "Au (∥ b)", "relative_intensity": 44, "raman_active": false, "kinetic_energy": "O 64%, Ca 16%"}, {"frequency_cm-1": 291, "symmetry": "Ag", "relative_intensity": null, "raman_active": true, "kinetic_energy": "Ca 62%, O 25%"}, {"frequency_cm-1": 292, "symmetry": "Bu (⊥ b)", "relative_intensity": 18, "raman_active": false, "kinetic_energy": "Ca 60%, O 22%"}, {"frequency_cm-1": 296, "symmetry": "Bg", "relative_intensity": null, "raman_active": true, "kinetic_energy": "O 81%"}, {"frequency_cm-1": 302, "symmetry": "Au (∥ b)", "relative_intensity": 0, "raman_active": false, "kinetic_energy": "Ca 32%, Co 26%, O 26%"}, {"frequency_cm-1": 310, "symmetry": "Bg", "relative_intensity": null, "raman_active": true, "kinetic_energy": "O 82%"}, {"frequency_cm-1": 317, "symmetry": "Au (∥ b)", "relative_intensity": 4, "raman_active": false, "kinetic_energy": "O 92%"}, {"frequency_cm-1": 318, "symmetry": "Bg", "relative_intensity": null, "raman_active": true, "kinetic_energy": "O 55%, Co 35%", "motion": "bends CoO₄ groups"}, {"frequency_cm-1": 329, "symmetry": "Bu (⊥ b)", "relative_intensity": 3, "raman_active": false, "kinetic_energy": "O 80%"}, {"frequency_cm-1": 331, "symmetry": "Ag", "relative_intensity": null, "raman_active": true, "kinetic_energy": "O 56%, Co 28%"}, {"frequency_cm-1": 358, "symmetry": "Bg", "relative_intensity": null, "raman_active": true, "kinetic_energy": "O 71%, Co 23%"}, {"frequency_cm-1": 366, "symmetry": "Ag", "relative_intensity": null, "raman_active": true, "kinetic_energy": "O 70%, Co 22%"}, {"frequency_cm-1": 374, "symmetry": "Au (∥ b)", "relative_intensity": 4, "raman_active": false, "kinetic_energy": "O 81%", "motion": "bends CoO₄ groups"}, {"frequency_cm-1": 375, "symmetry": "Bu (⊥ b)", "relative_intensity": 0, "raman_active": false, "kinetic_energy": "O 91%", "motion": "bends CoO₄ groups"}, {"frequency_cm-1": 417, "symmetry": "Bg", "relative_intensity": null, "raman_active": true, "kinetic_energy": "O 96%", "motion": "stretches Bi–O"}, {"frequency_cm-1": 419, "symmetry": "Au (∥ b)", "relative_intensity": 0, "raman_active": false, "kinetic_energy": "O 90%", "motion": "stretches Bi–O"}, {"frequency_cm-1": 421, "symmetry": "Ag", "relative_intensity": null, "raman_active": true, "kinetic_energy": "O 95%", "motion": "stretches Bi–O"}, {"frequency_cm-1": 424, "symmetry": "Bu (⊥ b)", "relative_intensity": 10, "raman_active": false, "kinetic_energy": "O 87%", "motion": "stretches Bi–O"}, {"frequency_cm-1": 429, "symmetry": "Bu (⊥ b)", "relative_intensity": 100, "raman_active": false, "kinetic_energy": "O 86%", "motion": "stretches Bi–O"}, {"frequency_cm-1": 449, "symmetry": "Au (∥ b)", "relative_intensity": 53, "raman_active": false, "kinetic_energy": "O 87%", "motion": "stretches Bi–O"}, {"frequency_cm-1": 450, "symmetry": "Ag", "relative_intensity": null, "raman_active": true, "kinetic_energy": "O 80%, Co 17%", "motion": "stretches Co–O antisymmetrically"}, {"frequency_cm-1": 460, "symmetry": "Au (∥ b)", "relative_intensity": 8, "raman_active": false, "kinetic_energy": "O 89%", "motion": "stretches Co–O antisymmetrically"}, {"frequency_cm-1": 465, "symmetry": "Bg", "relative_intensity": null, "raman_active": true, "kinetic_energy": "O 97%", "motion": "stretches Bi–O"}, {"frequency_cm-1": 468, "symmetry": "Bu (⊥ b)", "relative_intensity": 3, "raman_active": false, "kinetic_energy": "O 93%", "motion": "stretches Co–O antisymmetrically"}, {"frequency_cm-1": 468, "symmetry": "Ag", "relative_intensity": null, "raman_active": true, "kinetic_energy": "O 97%", "motion": "stretches Bi–O"}, {"frequency_cm-1": 480, "symmetry": "Au (∥ b)", "relative_intensity": 0, "raman_active": false, "kinetic_energy": "O 90%", "motion": "stretches Bi–O"}, {"frequency_cm-1": 484, "symmetry": "Bu (⊥ b)", "relative_intensity": 62, "raman_active": false, "kinetic_energy": "O 85%", "motion": "stretches Bi–O"}, {"frequency_cm-1": 486, "symmetry": "Bg", "relative_intensity": null, "raman_active": true, "kinetic_energy": "O 81%, Co 17%", "motion": "stretches Co–O antisymmetrically"}, {"frequency_cm-1": 497, "symmetry": "Au (∥ b)", "relative_intensity": 20, "raman_active": false, "kinetic_energy": "O 96%", "motion": "stretches Bi–O"}, {"frequency_cm-1": 498, "symmetry": "Ag", "relative_intensity": null, "raman_active": true, "kinetic_energy": "O 93%", "motion": "stretches Bi–O"}, {"frequency_cm-1": 501, "symmetry": "Bg", "relative_intensity": null, "raman_active": true, "kinetic_energy": "O 95%", "motion": "stretches Bi–O"}, {"frequency_cm-1": 525, "symmetry": "Bu (⊥ b)", "relative_intensity": 34, "raman_active": false, "kinetic_energy": "O 88%", "motion": "stretches Bi–O"}, {"frequency_cm-1": 527, "symmetry": "Ag", "relative_intensity": null, "raman_active": true, "kinetic_energy": "O 96%", "motion": "stretches Bi–O"}, {"frequency_cm-1": 530, "symmetry": "Bg", "relative_intensity": null, "raman_active": true, "kinetic_energy": "O 98%", "motion": "stretches Bi–O"}, {"frequency_cm-1": 532, "symmetry": "Bu (⊥ b)", "relative_intensity": 12, "raman_active": false, "kinetic_energy": "O 94%"}, {"frequency_cm-1": 547, "symmetry": "Ag", "relative_intensity": null, "raman_active": true, "kinetic_energy": "O 90%"}, {"frequency_cm-1": 561, "symmetry": "Au (∥ b)", "relative_intensity": 7, "raman_active": false, "kinetic_energy": "O 95%", "motion": "stretches Co–O"}, {"frequency_cm-1": 591, "symmetry": "Bg", "relative_intensity": null, "raman_active": true, "kinetic_energy": "O 90%", "motion": "stretches Co–O antisymmetrically"}, {"frequency_cm-1": 597, "symmetry": "Ag", "relative_intensity": null, "raman_active": true, "kinetic_energy": "O 90%", "motion": "stretches Co–O antisymmetrically"}, {"frequency_cm-1": 599, "symmetry": "Bg", "relative_intensity": null, "raman_active": true, "kinetic_energy": "O 89%", "motion": "stretches Co–O antisymmetrically"}, {"frequency_cm-1": 606, "symmetry": "Au (∥ b)", "relative_intensity": 16, "raman_active": false, "kinetic_energy": "O 88%", "motion": "stretches Co–O antisymmetrically"}, {"frequency_cm-1": 607, "symmetry": "Bu (⊥ b)", "relative_intensity": 25, "raman_active": false, "kinetic_energy": "O 85%", "motion": "stretches Co–O antisymmetrically"}, {"frequency_cm-1": 621, "symmetry": "Ag", "relative_intensity": null, "raman_active": true, "kinetic_energy": "O 95%", "motion": "stretches Co–O"}, {"frequency_cm-1": 635, "symmetry": "Bg", "relative_intensity": null, "raman_active": true, "kinetic_energy": "O 94%", "motion": "stretches Bi–O"}, {"frequency_cm-1": 642, "symmetry": "Au (∥ b)", "relative_intensity": 5, "raman_active": false, "kinetic_energy": "O 95%", "motion": "bends CoO₄ groups"}, {"frequency_cm-1": 648, "symmetry": "Bu (⊥ b)", "relative_intensity": 16, "raman_active": false, "kinetic_energy": "O 96%", "motion": "stretches Co–O"}, {"frequency_cm-1": 655, "symmetry": "Bu (⊥ b)", "relative_intensity": 7, "raman_active": false, "kinetic_energy": "O 95%", "motion": "bends CoO₄ groups"}, {"frequency_cm-1": 657, "symmetry": "Ag", "relative_intensity": null, "raman_active": true, "kinetic_energy": "O 98%"}, {"frequency_cm-1": 662, "symmetry": "Bg", "relative_intensity": null, "raman_active": true, "kinetic_energy": "O 95%", "motion": "stretches Bi–O"}, {"frequency_cm-1": 669, "symmetry": "Au (∥ b)", "relative_intensity": 0, "raman_active": false, "kinetic_energy": "O 93%", "motion": "stretches Co–O"}]}, "ground_state": {"method": "r²SCAN+U", "program": "dft", "energy_above_hull_meV_per_atom": 113, "magnetic_order": "antiferromagnetic", "kind_of_order_is_decided_in_this_method": false}, "notes_on_the_results": {"notes": ["The Born charges, as means over directions and each element's atoms, are 2.67 for Ca, 4.56 for Bi, 2.70 for Co and −1.99 for O. A line's dipole needn't follow from the mean Born charges, since their principal values run from 2.04 to 3.59 for Ca, from 2.56 to 5.87 for Bi, from 1.39 to 3.72 for Co and from −3.79 to −0.98 for O."]}, "run_times": {"this_property": ["r²SCAN+U finite-difference Γ-point phonons with their ground state (32 atoms, 36 k-points, spin-polarised): 30 min on 16 vCPUs (AMD EPYC).", "r²SCAN+U single point with Berry-phase polarisation, 49 runs (32 atoms, 60 k-points, spin-polarised): 32 s to 3.7 min each on 16 vCPUs, summing to 41 min.", "HSE06 single point (32 atoms, 12 k-points, spin-polarised): 15 min on 16 vCPUs (Intel Xeon).", "HSE06 DFPT permittivity and Born charges with their ground state (32 atoms, 12 k-points, further k-points of its own for the field's response, spin-polarised): 8.2 min on 32 vCPUs (AMD EPYC).", "Together these used 27 vCPU-hours."]}}